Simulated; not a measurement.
{"formula": "V6CrAl", "space_group": "Pm-3", "property": "magnetocrystalline anisotropy and orbital moments", "method": {"name": "r²SCAN with spin–orbit coupling, by second variation with a local stand-in for r²SCAN's exchange–correlation kernel in the spins' response", "program": "dft", "known_error": "We haven't tested its orbital moments against measurements."}, "notes": ["Orbital moments are means over a site's atoms, within atomic spheres, in second variation, and positive where parallel to the atom's spin.", "The finest k-mesh has 432 points, with 69 empty bands and a smearing of 0.1 eV.", "The remaining notes are on the crystal's structure and ground state.", "r²SCAN puts the magnetic metals Cr, Fe and Co too low in energy beside many of their compounds, so one that has been made can seem unstable, most of all where that element is among its competing phases.", "r²SCAN can give a metal moments that are too large, or that the real one lacks, and can choose the wrong order."], "values": {"anisotropy_constant_MJ_per_m3": null, "orbital_moments_μB": {"spins along a": {"V": -0.003, "Cr": -0.018}}}, "structure": {"cell": {"a": 4.744}, "sites": [["V", "6f", 0.2431, 0, 0.5], ["Cr", "1a", 0, 0, 0], ["Al", "1b", 0.5, 0.5, 0.5]], "relaxed_in": "r²SCAN", "starting_structure": "a calculated one from the Alexandria database"}, "ground_state": {"method": "r²SCAN", "program": "dft", "energy_above_hull_meV_per_atom": 64, "magnetic_order": "ferrimagnetic"}, "notes_on_the_results": {"notes": ["Spin–orbit coupling is added to the collinear state by second variation. In r²SCAN the spin moments within atomic spheres are V −0.22, Cr 1.88 μB.", "The crystal and its order are cubic, so to second order in the coupling no direction is favoured. The fourth-order constant that is left isn't calculated. In a metal it is usually some hundredths of a MJ/m³, but can be much more where an atom has a large orbital moment."]}, "run_times": {"this_property": ["r²SCAN single point with force-theorem magnetic anisotropy (8 atoms, 432 k-points, spin-polarised): 49 s on 4 vCPUs (AMD EPYC)."]}}